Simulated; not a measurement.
{"formula": "C19H13ClO2", "space_group": "P2_1", "property": "Bader charges", "method": {"name": "r²SCAN+rVV10, with Bader's analysis of the density", "program": "our DFT code", "known_error": "In our tests on over 100 crystals, our DFT code's and VASP's mean charges of an element differed by 0.01 e in the median, and by about 0.3 e at most, in perchlorates, where our DFT code's match a calculation with all the electrons."}, "notes": ["Sites are numbered by element in the order of the structure's list, and are given only where an element's atoms differ by 0.05 e or more.", "A Bader charge is not an oxidation state: in a salt it's usually smaller, and in an alloy it also counts how the atoms share the space.", "Our own script averages the atoms' charges, and gives any maximum of the density on a bond between two like atoms of a non-metal or metalloid to those atoms.", "The remaining notes are on the crystal's structure and ground state.", "In a crystal of molecules, the gap in r²SCAN+rVV10 was typically 35 to 45% narrower than by G₀W₀ in our tests."], "structure": {"cell": {"a": 5.92, "b": 8.123, "c": 14.251, "beta": 98.15}, "sites": [["C", "2a", 0.0164, 0.0049, 0.1429], ["C", "2a", 0.0564, 0.3656, 0.6828], ["C", "2a", 0.0772, 0.6929, 0.4521], ["C", "2a", 0.0514, 0.0959, 0.0561], ["C", "2a", 0.0859, 0.2957, 0.5946], ["C", "2a", 0.1461, 0.8286, 0.2775], ["C", "2a", 0.1853, 0.54, 0.8175], ["C", "2a", 0.1774, 0.8992, 0.1896], ["C", "2a", 0.2207, 0.4715, 0.7332], ["C", "2a", 0.2297, 0.964, 0.7449], ["C", "2a", 0.218, 0.0922, 0.9018], ["C", "2a", 0.2491, 0.0558, 1.0047], ["C", "2a", 0.2771, 0.6565, 0.413], ["C", "2a", 0.3107, 0.7229, 0.3274], ["C", "2a", 0.3213, 0.3636, 0.2021], ["C", "2a", 0.34, 0.8774, 0.6807], ["C", "2a", 0.3406, 1, 0.8355], ["C", "2a", 0.4333, 0.4505, 0.1388], ["C", "2a", 0.4368, 0.3274, 0.2915], ["H", "2a", 0.052, 0.6378, 0.5192], ["H", "2a", 0.0556, 0.0047, 0.7236], ["H", "2a", 0.0528, 0.1432, 0.8729], ["H", "2a", 0.1457, 0.3259, 0.1829], ["H", "2a", 0.2403, 0.3234, 0.5646], ["H", "2a", 0.254, 0.8504, 0.6101], ["H", "2a", 0.3078, 0.6244, 0.8554], ["H", "2a", 0.3318, 0.8686, 0.1605], ["H", "2a", 0.3678, 0.9585, 0.0298], ["H", "2a", 0.3745, 0.4993, 0.7028], ["H", "2a", 0.3441, 0.4806, 0.0692], ["H", "2a", 0.404, 0.5751, 0.4506], ["H", "2a", 0.4636, 0.6943, 0.2968], ["O", "2a", 0.0756, 0.7091, 0.9732], ["O", "2a", 0.3501, 0.1982, 0.9679], ["Cl", "2a", 0.2948, 0.2192, 0.3709]], "relaxed_in": "r²SCAN+rVV10", "starting_structure": "a measured one from the Crystallography Open Database"}, "values": {"mean_charges_e": {"C": 0.08, "H": 0.08, "O": -1.07, "Cl": -0.27}, "charges_of_unlike_sites_e": {"C1": -0.02, "C2": -0.02, "C3": -0.05, "C4": 1.02, "C5": -0.04, "C6": -0.01, "C7": -0.03, "C8": -0.04, "C9": -0.04, "C10": -0.03, "C11": 0.42, "C12": 0.36, "C13": -0.04, "C14": -0.05, "C15": 0.0, "C16": 0.01, "C17": 0.0, "C18": -0.02, "C19": 0.02, "O1": -1.17, "O2": -0.97}, "mean_basin_volumes_Å3": {"C": 10.2, "H": 6.2, "O": 16.3, "Cl": 30.0}}, "ground_state": {"method": "r²SCAN+rVV10", "program": "our DFT code", "energy_above_hull_meV_per_atom": 237, "magnetic_order": "none"}, "notes_on_the_results": {"notes": ["The remaining notes are on the crystal's structure and ground state.", "Its volume ends 8% smaller than in the measured structure from which it began. The calculation leaves out thermal and zero-point expansion."]}, "run_times": {"this_property": ["Our DFT code, r²SCAN+rVV10 single point with Bader charges (70 atoms, 60 k-points): 92 s on 16 vCPUs (Intel Xeon)."]}}